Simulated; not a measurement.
{"film": "amorphous Ga–Zn oxide (Ga:Zn = 2:1)", "defect": "one N in place of an O", "method": "Plane-wave PAW DFT in our DFT code, at the one k-point (¼, ¼, ¼) and at the film's own fixed lattice. r²SCAN found the structures, with the middle of a smooth cutoff at 330 eV in the searches and then at 540 eV. HSE06, DD-PBE0 and HISS are single points at those structures, at 510 eV. DD-PBE0 has 1/ε∞ = 0.313 of exact exchange, by the film's calculated ε∞, and HISS is a double range-separated hybrid. An even number of electrons was relaxed without spin, and then tested for a lower magnetic state in r²SCAN, but not in the hybrids. \"HSE06, relaxed\" is no single point, but has each structure converged again in HSE06. At each charge DFT relaxed starting structures about the site. Where a first round of those gave a form of the wanted sort, with an even number of electrons, a learned potential proposed more. The lowest form of that sort was taken, which needn't be the lowest in the cell. Where hops were searched, it then settled, step by step, into any lower minimum that it reaches with its charge kept, either over less than 0.2 eV or, if that minimum is no hop away, by a way no higher than its lowest hop. The film wasn't annealed about it. At −1 it's the ion N³⁻ at the chosen O's site, or within 2.5 Å of it. At 0 that N has one hole, and at +1 it's bonded to a neighbouring O, wherever the two then lie. A lone N with two holes, or one that is bonded to several O, wasn't searched. A single hole counts as trapped if two atoms have at least 0.45 of its spin in r²SCAN, by Hirshfeld's moments. r²SCAN tends to spread a hole, and to distort the film too little about it. It may find none where a hybrid would, and the hybrids' single points may bind one too weakly. That, or a missed form, would make the correlation energy U too low. A formation energy has the Fermi level at the same method's conduction edge, counts N from ½N₂ and O from ½O₂ at rest, and has Kumagai and Oba's correction for a charge's images. A level (q/q′) is the Fermi level at which those charges' lowest forms tie. Unless they say otherwise, levels are counted from the same method's conduction edge in the perfect cell, with its atoms at rest, so a positive one is in the band. The valence edge is that cell's highest filled level, and a level under it means that the holes would rather be in the band. Two charges' forms may lie at different places, and what is calculated from both then includes the energy of that move. A site that has no such form, as one that traps nothing, has no value. Two sites that lead to one form count once. Each quantity is over the sites that have it in all the methods shown, if there are at least four, and a method that lacks over a fifth of its sites isn't shown. Any groups are by the metals about the defect's anion, or for a level or a filling about the O that was taken out.", "film's_making": "The film is modelled by 8 cubic, periodic and stoichiometric cells of 168 atoms, with no surface and no hydrogen of their own. A learned potential cooled each from a melt, at 10 K/ps from 1,900 to 700 K, at no pressure. r²SCAN relaxed the cells to zero pressure, though a cube keeps a shear stress of about 1 GPa, and aged them: it put a vacancy (neutral, and +2) or a proton at each O, or a hydride beside each metal atom, relaxed, undid that and relaxed again, and kept any form that was over 0.04 eV lower with no O–O or metal–metal bond. A wider search can still find lower ones. A sputtered or ALD film isn't made so, and its structure may differ.", "known_errors": {"levels": "At 30 sites of ten such defects in three compositions, r²SCAN's search was repeated with up to twice the starts and other random shakes. Of their 55 forms, 51 kept their energy within 0.05 eV. The other four differed by 0.3 to 0.5 eV (20 to 35% of r²SCAN's mean gap), two each way, so a search can miss a lower form. In cells four times as large, relaxed again in r²SCAN at the lower cutoff and with no new search, 55 formation energies moved by 0.13 eV, and 39 levels by 0.12 (root mean squares; both about 9% of that gap). Those of charged added O, of two holes and of two trapped electrons moved by up to 0.5. At the same structures, 16 r²SCAN levels differed in VASP by 0.04 eV, and 47 formation energies by 0.08 (root mean squares; 3 and 6% of that gap). From each method's conduction edge, 27 two-electron levels of added O, and of N, F or Cl in an O's place, lay on average 0.60 eV higher in r²SCAN than in the RPA with G₀W₀'s edge, and 0.42 higher in HSE06 (20 and 14% of G₀W₀'s gap). DD-PBE0's and HISS's differed from the RPA's by 2 and 4% of it (root mean squares)."}, "lab_check": {"levels": "No energy or level of this defect in an amorphous film was compared with a measurement, so those and their trends with composition are unchecked. In crystals, the enthalpies of making Zn₃N₂, GaN and InN from their metals' oxides and N₂, with O₂ given off, were compared with measured ones, at 298 K and with r²SCAN's harmonic modes. HSE06's were 8% too low (0.39 eV for each N; a root mean square), which misses our bar of 0.2 eV, DD-PBE0's 8%, r²SCAN's 6% and HISS's 3%. HSE06's changes between metals were off by 22% of the measured changes, within our bar of 50%. In crystalline ZnO, the (0/−1) level's depth under the conduction edge was compared with a measured optical threshold. HSE06's was 45% too shallow (0.95 eV), which misses our bar of 0.3 eV, r²SCAN's 72%, DD-PBE0's 30% and HISS's 27%, though a threshold can overstate a level's depth. There HSE06 puts most of the neutral form's hole on N, as is observed. The level's change between oxides is unchecked. HSE06's gap of amorphous InGaZnO₄ is 21% under measured ones, and DD-PBE0's and HISS's are 8 to 9% over."}, "density_g/cm³": 5.08, "sites": "16 in 8 cells, each an O that was chosen at random, apart from its cell's others", "of_which_are_in_a_lower_form_of_their_cell,_to_which_the_defect_led,_and_needn't_be_typical": 1, "mean_gap_eV": {"r²SCAN": 1.86, "HSE06": 3.08, "DD-PBE0": 4.43, "HISS": 4.04, "HSE06, relaxed": 3.11}, "sites_with_a_form_from_r²SCAN's_search,_by_charge": {"+1": 16, "0": 16, "−1": 16}, "sites_with_both_even_charges,_by_the_stablest_at_the_conduction_edge": {"r²SCAN": {"−1": 16}, "HSE06": {"−1": 16}, "DD-PBE0": {"−1": 16}, "HISS": {"−1": 16}, "HSE06, relaxed": {"−1": 16}}, "the level (+1/−1) from the conduction edge, in eV": {"sites": 16, "mean": {"r²SCAN": -1.19, "HSE06": -1.44, "DD-PBE0": -2.01, "HISS": -1.88, "HSE06, relaxed": -1.45}, "standard_deviation": {"r²SCAN": 0.22, "HSE06": 0.22, "DD-PBE0": 0.22, "HISS": 0.22, "HSE06, relaxed": 0.22}, "least": {"r²SCAN": -1.53, "HSE06": -1.79, "DD-PBE0": -2.36, "HISS": -2.23, "HSE06, relaxed": -1.8}, "most": {"r²SCAN": -0.61, "HSE06": -0.87, "DD-PBE0": -1.46, "HISS": -1.36, "HSE06, relaxed": -0.9}, "HSE06's_mean_by_the_metals": {"Ga2Zn": "-1.34 at 7 sites", "Ga2Zn2": "-1.46 at 3 sites", "Ga3": "-1.53 at 6 sites"}}, "the level (+1/0) from the conduction edge, in eV": {"sites": 16, "mean": {"r²SCAN": -1.37, "HSE06": -1.48, "DD-PBE0": -2.11, "HISS": -2.07, "HSE06, relaxed": -1.5}, "standard_deviation": {"r²SCAN": 0.29, "HSE06": 0.29, "DD-PBE0": 0.29, "HISS": 0.29, "HSE06, relaxed": 0.29}, "least": {"r²SCAN": -1.92, "HSE06": -2.03, "DD-PBE0": -2.65, "HISS": -2.6, "HSE06, relaxed": -2.04}, "most": {"r²SCAN": -0.83, "HSE06": -0.96, "DD-PBE0": -1.6, "HISS": -1.59, "HSE06, relaxed": -1.01}, "HSE06's_mean_by_the_metals": {"Ga2Zn": "-1.53 at 7 sites", "Ga2Zn2": "-1.28 at 3 sites", "Ga3": "-1.52 at 6 sites"}}, "the level (0/−1) from the conduction edge, in eV": {"sites": 16, "mean": {"r²SCAN": -1.0, "HSE06": -1.39, "DD-PBE0": -1.92, "HISS": -1.69, "HSE06, relaxed": -1.41}, "standard_deviation": {"r²SCAN": 0.35, "HSE06": 0.38, "DD-PBE0": 0.39, "HISS": 0.41, "HSE06, relaxed": 0.38}, "least": {"r²SCAN": -1.59, "HSE06": -2.08, "DD-PBE0": -2.65, "HISS": -2.47, "HSE06, relaxed": -2.09}, "most": {"r²SCAN": -0.39, "HSE06": -0.74, "DD-PBE0": -1.25, "HISS": -1.0, "HSE06, relaxed": -0.76}, "HSE06's_mean_by_the_metals": {"Ga2Zn": "-1.15 at 7 sites", "Ga2Zn2": "-1.65 at 3 sites", "Ga3": "-1.55 at 6 sites"}}, "the level (+1/−1) over the valence edge, in eV": {"sites": 16, "mean": {"r²SCAN": 0.68, "HSE06": 1.65, "DD-PBE0": 2.42, "HISS": 2.15, "HSE06, relaxed": 1.66}, "standard_deviation": {"r²SCAN": 0.3, "HSE06": 0.29, "DD-PBE0": 0.29, "HISS": 0.29, "HSE06, relaxed": 0.31}, "least": {"r²SCAN": 0.25, "HSE06": 1.23, "DD-PBE0": 2.01, "HISS": 1.71, "HSE06, relaxed": 1.16}, "most": {"r²SCAN": 1.32, "HSE06": 2.29, "DD-PBE0": 3.04, "HISS": 2.76, "HSE06, relaxed": 2.33}, "HSE06's_mean_by_the_metals": {"Ga2Zn": "1.80 at 7 sites", "Ga2Zn2": "1.60 at 3 sites", "Ga3": "1.50 at 6 sites"}}, "the level (+1/0) over the valence edge, in eV": {"sites": 16, "mean": {"r²SCAN": 0.49, "HSE06": 1.6, "DD-PBE0": 2.32, "HISS": 1.96, "HSE06, relaxed": 1.62}, "standard_deviation": {"r²SCAN": 0.3, "HSE06": 0.29, "DD-PBE0": 0.29, "HISS": 0.28, "HSE06, relaxed": 0.3}, "least": {"r²SCAN": 0.1, "HSE06": 1.17, "DD-PBE0": 1.89, "HISS": 1.58, "HSE06, relaxed": 1.2}, "most": {"r²SCAN": 1.1, "HSE06": 2.2, "DD-PBE0": 2.91, "HISS": 2.53, "HSE06, relaxed": 2.22}, "HSE06's_mean_by_the_metals": {"Ga2Zn": "1.61 at 7 sites", "Ga2Zn2": "1.78 at 3 sites", "Ga3": "1.51 at 6 sites"}}, "the level (0/−1) over the valence edge, in eV": {"sites": 16, "mean": {"r²SCAN": 0.86, "HSE06": 1.69, "DD-PBE0": 2.51, "HISS": 2.35, "HSE06, relaxed": 1.7}, "standard_deviation": {"r²SCAN": 0.45, "HSE06": 0.47, "DD-PBE0": 0.48, "HISS": 0.5, "HSE06, relaxed": 0.48}, "least": {"r²SCAN": 0.26, "HSE06": 1.01, "DD-PBE0": 1.78, "HISS": 1.54, "HSE06, relaxed": 1.03}, "most": {"r²SCAN": 1.54, "HSE06": 2.42, "DD-PBE0": 3.26, "HISS": 3.12, "HSE06, relaxed": 2.47}, "HSE06's_mean_by_the_metals": {"Ga2Zn": "1.99 at 7 sites", "Ga2Zn2": "1.42 at 3 sites", "Ga3": "1.48 at 6 sites"}}, "the correlation energy U, which is the second electron's level less the first's, in eV": {"sites": 16, "mean": {"r²SCAN": 0.36, "HSE06": 0.09, "DD-PBE0": 0.19, "HISS": 0.38, "HSE06, relaxed": 0.09}, "standard_deviation": {"r²SCAN": 0.48, "HSE06": 0.51, "DD-PBE0": 0.52, "HISS": 0.56, "HSE06, relaxed": 0.51}, "least": {"r²SCAN": -0.36, "HSE06": -0.81, "DD-PBE0": -0.77, "HISS": -0.67, "HSE06, relaxed": -0.81}, "most": {"r²SCAN": 1.43, "HSE06": 1.21, "DD-PBE0": 1.3, "HISS": 1.46, "HSE06, relaxed": 1.2}, "HSE06's_mean_by_the_metals": {"Ga2Zn": "0.38 at 7 sites", "Ga2Zn2": "-0.37 at 3 sites", "Ga3": "-0.02 at 6 sites"}}, "the formation energy at charge +1, in eV": {"sites": 16, "mean": {"r²SCAN": 5.86, "HSE06": 6.08, "DD-PBE0": 6.73, "HISS": 6.76, "HSE06, relaxed": 6.1}, "standard_deviation": {"r²SCAN": 0.34, "HSE06": 0.35, "DD-PBE0": 0.35, "HISS": 0.37, "HSE06, relaxed": 0.34}, "least": {"r²SCAN": 5.07, "HSE06": 5.29, "DD-PBE0": 5.93, "HISS": 5.98, "HSE06, relaxed": 5.32}, "most": {"r²SCAN": 6.28, "HSE06": 6.59, "DD-PBE0": 7.29, "HISS": 7.46, "HSE06, relaxed": 6.59}}, "the formation energy at charge 0, in eV": {"sites": 16, "mean": {"r²SCAN": 4.49, "HSE06": 4.6, "DD-PBE0": 4.62, "HISS": 4.69, "HSE06, relaxed": 4.6}, "standard_deviation": {"r²SCAN": 0.17, "HSE06": 0.18, "DD-PBE0": 0.19, "HISS": 0.21, "HSE06, relaxed": 0.18}, "least": {"r²SCAN": 4.24, "HSE06": 4.33, "DD-PBE0": 4.31, "HISS": 4.33, "HSE06, relaxed": 4.31}, "most": {"r²SCAN": 4.74, "HSE06": 4.85, "DD-PBE0": 4.9, "HISS": 5.04, "HSE06, relaxed": 4.86}, "HSE06's_mean_by_the_metals": {"Ga2Zn": "4.65 at 8 sites", "Ga3": "4.51 at 7 sites"}}, "the formation energy at charge −1, in eV": {"sites": 16, "mean": {"r²SCAN": 3.49, "HSE06": 3.21, "DD-PBE0": 2.7, "HISS": 3.0, "HSE06, relaxed": 3.19}, "standard_deviation": {"r²SCAN": 0.32, "HSE06": 0.34, "DD-PBE0": 0.36, "HISS": 0.38, "HSE06, relaxed": 0.34}, "least": {"r²SCAN": 2.95, "HSE06": 2.65, "DD-PBE0": 2.12, "HISS": 2.35, "HSE06, relaxed": 2.63}, "most": {"r²SCAN": 4.06, "HSE06": 3.84, "DD-PBE0": 3.35, "HISS": 3.66, "HSE06, relaxed": 3.81}, "HSE06's_mean_by_the_metals": {"Ga2Zn": "3.65 at 3 sites", "Ga2Zn2": "3.24 at 4 sites", "Ga3Zn": "3.18 at 6 sites"}}, "the energy of filling the same site's vacancy from ½N₂, from charge 0 to −1, with electrons at the conduction edge, in eV": {"sites": 15, "mean": {"r²SCAN": -0.53, "HSE06": -0.66, "DD-PBE0": -1.3, "HISS": -1.29, "HSE06, relaxed": -0.68}, "standard_deviation": {"r²SCAN": 0.51, "HSE06": 0.53, "DD-PBE0": 0.55, "HISS": 0.58, "HSE06, relaxed": 0.53}, "least": {"r²SCAN": -1.26, "HSE06": -1.43, "DD-PBE0": -2.12, "HISS": -2.21, "HSE06, relaxed": -1.45}, "most": {"r²SCAN": 0.18, "HSE06": 0.06, "DD-PBE0": -0.59, "HISS": -0.55, "HSE06, relaxed": 0.04}, "HSE06's_mean_by_the_metals": {"Ga2Zn": "-0.20 at 7 sites", "Ga3": "-1.13 at 6 sites"}}, "the energy of filling the same site's vacancy from ½N₂, from charge +2 to −1, with electrons at the conduction edge, in eV": {"sites": 14, "mean": {"r²SCAN": -1.01, "HSE06": -1.64, "DD-PBE0": -3.35, "HISS": -2.93, "HSE06, relaxed": -1.71}, "standard_deviation": {"r²SCAN": 0.78, "HSE06": 0.8, "DD-PBE0": 0.82, "HISS": 0.85, "HSE06, relaxed": 0.8}, "least": {"r²SCAN": -2.58, "HSE06": -3.25, "DD-PBE0": -4.95, "HISS": -4.56, "HSE06, relaxed": -3.31}, "most": {"r²SCAN": 0.17, "HSE06": -0.37, "DD-PBE0": -2.02, "HISS": -1.47, "HSE06, relaxed": -0.44}, "HSE06's_mean_by_the_metals": {"Ga2Zn": "-1.19 at 6 sites", "Ga3": "-2.12 at 6 sites"}}}